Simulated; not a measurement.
{"formula": "Bi2MnSe4", "space_group": "C2/m", "property": "effective masses", "method": {"name": "HSE06 without spin–orbit coupling or phonons, as the bare bands' conductivity masses, averaged over each edge's carriers at 300 K", "program": "dft", "known_error": "We have no test on magnets, and in our tests on 15 crystals without moments and with gaps over 1 eV, HSE06's electron masses were typically 10% from the measured ones, while holes' are less sure."}, "notes": ["The masses are averaged over any magnetic domains, with the moments held in their order, which a real crystal may have lost at 300 K.", "Holes at 300 K, from the DFT code's levels in HSE06, without spin–orbit coupling, which isn't set up here for magnets. The sums are on a k-mesh of 5,760 points, which is filled where there are carriers. HSE06's levels were found at 1,296 distinct points, and give a gap of 1.46 eV.", "The remaining notes are on the crystal's structure and ground state.", "Without spin–orbit coupling, the gap in r²SCAN+rVV10 of a compound of Pb, Bi or Po can be far wider than the real one, as it is in PbTe and Bi₂Te₃.", "With spin–orbit coupling a gap in r²SCAN+rVV10 is usually too narrow, so it needn't be nearer the real one than the gap without.", "r²SCAN+rVV10 can choose the wrong magnetic order, or give one to a crystal that really has none."], "caution": "Some of these results are doubtful; see the notes after them.", "values": {"electron_mass_mₑ": 0.29, "electron_mass_in_the_lightest_direction_mₑ": 0.16, "electron_mass_in_the_heaviest_direction_mₑ": 0.74, "electron_density_of_states_mass_mₑ": 0.51, "effective_density_of_conduction_states_at_300_K_per_cm3": 9.2e+18, "hole_mass_mₑ": 0.67, "hole_mass_in_the_lightest_direction_mₑ": 0.51, "hole_mass_in_the_heaviest_direction_mₑ": 0.92, "hole_density_of_states_mass_mₑ": 0.7, "effective_density_of_valence_states_at_300_K_per_cm3": 1.5e+19}, "structure": {"cell": {"a": 13.221, "b": 4.057, "c": 15.274, "beta": 115.54}, "sites": [["Bi", "4i", 0.2201, 0, 0.3714], ["Bi", "4i", 0.3518, 0, 0.1398], ["Mn", "2a", 0, 0, 0], ["Mn", "2c", 0, 0, 0.5], ["Se", "4i", 0.0144, 0, 0.1747], ["Se", "4i", 0.1663, 0, 0.6797], ["Se", "4i", 0.3425, 0, 0.9561], ["Se", "4i", 0.4015, 0, 0.557]], "relaxed_in": "r²SCAN+rVV10", "starting_structure": "a calculated one from the Materials Project"}, "ground_state": {"method": "r²SCAN+rVV10", "program": "dft", "energy_above_hull_meV_per_atom": 1, "magnetic_order": "antiferromagnetic"}, "notes_on_the_results": {"notes": ["Electrons at 300 K, from the DFT code's levels in HSE06, without spin–orbit coupling, which isn't set up here for magnets. The sums are on a k-mesh of 4,320 points, which is filled where there are carriers. HSE06's levels were found at 647 distinct points, and give a gap of 1.46 eV.", "Over all their valleys, the conductivity mass is 0.16 mₑ along b, 0.37 at 3° from c and 0.74 at 3° from the normal to the bc plane, with a harmonic mean of 0.29. The density-of-states mass is 0.51 mₑ, and so the complexity factor is 2.4, which is that mass over the conductivity mass's harmonic mean in all three directions, both unrounded, to the power 3/2. Among the calculated states within 0.1 eV of the edge, the next band of its spin lies at least 0.09 eV higher at the same wavevector.", "The magnetic cell is twice as large as the crystal's primitive cell. That folds the bands, so the next band can be the same one, brought from another wavevector.", "Over all their valleys, the conductivity mass is 0.51 mₑ at 14° from c, 0.70 at 14° from the normal to the bc plane and 0.92 along b, with a harmonic mean of 0.67. The density-of-states mass is 0.70 mₑ, and so the complexity factor is 1.1, which is that mass over the conductivity mass's harmonic mean in all three directions, both unrounded, to the power 3/2. Among the calculated states within 0.1 eV of the edge, the next band of its spin lies at least 0.08 eV lower at the same wavevector.", "Spin–orbit coupling, which is left out, takes much of r²SCAN+rVV10's gap, so the real masses may be far from these, and even several times lighter.", "The remaining notes are on the crystal's structure and ground state.", "The ground state's band edges weren't searched for again with spin–orbit coupling, so its gap with that may be too wide."]}, "run_times": {"this_property": ["HSE06 single point with band energies, 255 runs (28 atoms, 12 k-points, spin-polarised): from 73 s (bands at 1 k-point) to 3.9 min (bands at 8 k-points) on 32 vCPUs (AMD EPYC), summing to 8.3 h.", "PBEsol+U single point (28 atoms, 6 k-points, spin-polarised): 16 s on 4 vCPUs (AMD EPYC).", "HSE06 single point (28 atoms, 12 k-points, spin-polarised): 8.2 min on 32 vCPUs (AMD EPYC).", "Together these used 269 vCPU-hours."]}}